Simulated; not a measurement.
{"formula": "MnI2", "space_group": "P-3m1", "property": "relaxed structure and ground state", "method": {"name": "r²SCANh", "program": "dft", "in_general": "The crystal is relaxed with density functional theory in a plane-wave PAW code, using r²SCANh, a hybrid of r²SCAN with a tenth of exact exchange, with spin. DFT starts from a learned potential's guess (PET-MAD or PET-OMat) where that lies near the starting structure, and from the starting structure too where the guess goes far. A few collinear magnetic orders are tried wherever a moment survives, and the relaxation keeps the starting symmetry unless such an order lowers it. All this is at 0 K, for perfectly ordered crystals, without zero-point energy, spin–orbit coupling, a Hubbard U or long-range dispersion forces. Here r²SCAN relaxes each crystal first and searches its magnetic orders. r²SCANh then relaxes it again on a coarser k-mesh, and its energy is corrected to the usual mesh by the change that r²SCAN shows between the two. That leaves an error of about 2 meV per atom in an insulator, and up to 20 in a metal. Where both functionals give a crystal no moments and a gap of over 0.15 eV, and r²SCAN shows that the coarser mesh displaces its structure, that is corrected in the same way.", "caveats": ["Spin–orbit coupling, which is left out, may narrow this gap. In our tests on 207 iodides, pooled over methods from PBE and r²SCAN to hybrids and G₀W₀, it took 0.2 eV off the gap in the median, and up to 0.5."]}, "structure": {"cell": {"a": 4.162, "c": 7.135}, "sites": [["Mn", "1a", 0, 0, 0], ["I", "2d", "1/3", "2/3", 0.2323]], "relaxed_in": "r²SCANh", "starting_structure": "a calculated one from the Materials Project", "before_relaxation": {"space_group": "P-3m1", "cell": {"a": 4.169, "c": 7.146}, "sites": [["Mn", "1a", 0, 0, 0], ["I", "2d", "1/3", "2/3", 0.2309]]}}, "values": {"volume_Å3_per_atom": 35.67, "density_g_per_cm3": 4.79, "formation_energy_eV_per_atom": -0.955, "band_gap_eV": 3.58, "least_direct_gap_eV": 3.64, "magnetic_order": "antiferromagnetic", "net_spin_moment_μB_per_formula_unit": 0.0, "largest_atomic_spin_moment_μB": 4.61}, "measured": ["Measured at an unlisted temperature: a = 4.160 Å and c = 6.820 Å (Wyckoff, Crystal Structures, volume 1, 1963; COD 9009110). The relaxed volume is 4.7% larger. Only the cell is compared, since that entry's coordinates are uncertain."], "notes_on_the_results": {"notes": ["Relaxed MnI₂: space group P-3m1, 3 atoms in the primitive cell, 35.67 Å³ per atom, 4.79 g/cm³", "Neighbours: Mn has 6 I at 2.92 Å [MnI₆ octahedron]. I has 3 Mn at 2.92 Å.", "The strongest bonds, judged by their lengths, form layers, and the shortest contact between those is I–I at 4.51 Å.", "Formation energy: −0.955 eV per atom, from antiferromagnetic δ-Mn (space group Im-3m, not its usual form) and solid I₂ (space group Cmce).", "Magnetism: antiferromagnetic, with no net moment. Spins are opposed in 2/3 of the Mn–Mn pairs at 4.16 Å. The moments within atomic spheres, whose radii are about 0.4 of each atom's shortest bond and so grow with it, are Mn ±4.61 μB. r²SCAN searched the magnetic orders from six collinear starts, and its best with opposed spins was then relaxed in r²SCANh too. In r²SCANh that lies 0.5 meV per Mn above parallel spins, which is too little to rank them. In r²SCAN itself, the best order with opposed spins lies 2.4 meV per Mn below parallel spins.", "r²SCAN had relaxed the crystal to 35.53 Å³ per atom.", "Band gap (r²SCANh): 3.58 eV, indirect. The least direct gap is 3.64 eV. That is in the zone of the magnetic cell, which is 4 times as large as the crystal's primitive cell and folds its bands. Spin–orbit coupling, which is left out, may narrow this gap. In our tests on 207 iodides, pooled over methods from PBE and r²SCAN to hybrids and G₀W₀, it took 0.2 eV off the gap in the median, and up to 0.5. On this structure r²SCAN's gap is 2.56 eV, and its least direct gap is 2.61 eV."]}, "run_times": {"this_calculation": ["r²SCAN single point, 13 runs (spin-polarised): from 3 s (3 atoms, 75 k-points, light settings) to 15 s (12 atoms, 48 k-points) on 4 vCPUs, summing to 89 s.", "r²SCAN single point (12 atoms, 90 k-points, spin-polarised): 6 s on 16 vCPUs (AMD EPYC).", "r²SCAN relaxation, 3 runs (3 atoms, spin-polarised): from 10 s (144 k-points, 7 steps) to 14 s (450 k-points, 3 steps) on 4 vCPUs, summing to 34 s.", "r²SCAN relaxation, 2 runs (spin-polarised): 8 s (6 atoms, 288 k-points, 6 steps) and 23 s (12 atoms, 144 k-points, 4 steps) on 16 vCPUs (Intel Xeon).", "r²SCANh single point (12 atoms, 48 k-points, spin-polarised): 54 s on 32 vCPUs (Intel Xeon).", "r²SCANh single point (3 atoms, 192 k-points, spin-polarised): 25 s on 16 vCPUs (AMD EPYC).", "PBEsol+U single point, 2 runs (spin-polarised): 3 s (3 atoms, 36 k-points) and 4 s (12 atoms, 6 k-points) on 4 vCPUs (AMD EPYC).", "r²SCANh single point (12 atoms, 48 k-points, spin-polarised): 5.8 min on 32 vCPUs (AMD EPYC).", "r²SCANh single point (3 atoms, 192 k-points, spin-polarised): 33 s on 16 vCPUs (AMD EPYC).", "r²SCANh relaxation (3 atoms, 192 k-points, spin-polarised, 3 steps): 52 s on 16 vCPUs (Intel Xeon).", "r²SCANh relaxation (12 atoms, 48 k-points, spin-polarised, 4 steps): 2.6 min on 32 vCPUs (Intel Xeon).", "r²SCAN single point with band energies, 3 runs (12 atoms, 90 k-points, spin-polarised): from 15 s (bands at 66 k-points) to 22 s (bands at 38 k-points) on 16 vCPUs, summing to 55 s.", "r²SCANh single point with band energies (12 atoms, 18 k-points, bands at 4 k-points, spin-polarised): 66 s on 16 vCPUs (AMD EPYC).", "Together these used 6.3 vCPU-hours."]}}